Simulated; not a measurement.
{"formula": "Gd2Zn6Ge3", "space_group": "P-62m", "property": "optical response and colour of a metal", "method": {"name": "r²SCAN", "program": "dft", "known_error": "In our tests on 21 metals, its reflectance near 633 nm missed the measured one by 4 percentage points in the median, but by 19 to 28 in copper, TiN and AuAl₂, and in an earlier test by 38 in VN."}, "notes": ["The spectrum is that of independent particles, without local fields or spin–orbit coupling. The free electrons' damping isn't calculated, but taken as 0.1 eV. The transitions between bands are smeared by 0.1 eV, and their lifetimes, which would smooth peaks and dips, are left out.", "A reflectance is a flat surface's at normal incidence, and the colour is that of its mirror reflection in daylight. They and ε are means over polarisations. The film is free-standing and has that mean ε, and the sunlight is AM1.5G. The sphere is far smaller than the wavelength, and a value for a range is a mean over photon energy.", "These are the figures of the magnetic order that is given, and can change much with that order. The plasma energy and colour can be far off if the moments are false. r²SCAN misplaces the f levels of Gd, so the transitions from or to them are unreliable.", "The lowest plasmon is taken as the first energy at which ε₁ rises through zero with an ε₂ under 2, or under 5 if that zero is sharp. The strongest peak of energy loss can lie far higher. Over 8 eV ε₁ often grazes zero, so the plasmon can be many eV wide, and another zero could have counted. Its energy hasn't been tested against measurement.", "The remaining notes are on the crystal's structure and ground state.", "r²SCAN can choose the wrong magnetic order in a metal."], "values": {"unscreened_plasma_energy_of_free_electrons_eV": 1.9, "least_unscreened_plasma_energy_over_polarisations_eV": 1.76, "polarisation_of_plasmon_and_onset": "along c", "lowest_plasmon_eV": 14.33, "interband_onset_eV": null, "reflectance_percent": {"450 nm": 60, "550 nm": 60, "633 nm": 57, "650 nm": 57}, "permittivity_at_633_nm": {"ε1": 19, "ε2": 33}, "interband_ε2": {"0.5 eV": 11, "0.75 eV": 17, "1 eV": 24, "1.25 eV": 22, "1.5 eV": 28, "2 eV": 34, "3 eV": 25, "5 eV": 8.5}, "colour_CIELAB": {"L*": 82, "a*": -2, "b*": -1, "C*": 2}, "sunlight_absorbed_by_an_opaque_piece_percent": 43, "daylight_through_a_10_nm_film_percent": 11, "width_of_hyperbolic_range_eV": 0.0, "absorption_of_a_small_sphere_in_water_um2_per_um3": {"400 to 700 nm": 7.9, "700 to 1350 nm": 2.4}, "mean_interband_ε2_from_800_to_2500_nm": 21}, "structure": {"cell": {"a": 7.545, "c": 4.013}, "sites": [["Gd", "2c", "1/3", "2/3", 0], ["Zn", "3f", 0.1898, 0, 0], ["Zn", "3g", 0.7134, 0, 0.5], ["Ge", "3g", 0.3853, 0, 0.5]], "relaxed_in": "r²SCAN", "starting_structure": "a measured one from the Crystallography Open Database"}, "ground_state": {"method": "r²SCAN", "program": "dft", "energy_above_hull_meV_per_atom": 0, "magnetic_order": "antiferromagnetic"}, "notes_on_the_results": {"notes": ["The free electrons' plasma energy is 1.90 eV (1.8 across c and 2.2 along c). The plasmon is given for light polarised along c, where the crystal conducts best. That polarisation's ε₁ first rises through zero at 0.32 eV, but with an ε₂ of 30 that is too damped to count as a plasmon. The lowest zero that is sharp, or has little loss, is the plasmon at 14.33 eV.", "Up to 8 eV, the mean ε₂ of the transitions between bands has a local peak of 37 at 2.2 eV. For light polarised along c, the ε₂ of the transitions between bands is already over 1 at 0.3 eV, the lowest energy that is looked at, so no onset is given. A clear window, in which it stays under 1 just above the plasmon, is looked for only where the plasmon lies under 5 eV.", "At 633 nm, depending on the polarisation, it reflects 56% across c and 59% along c, a contrast of 3 points.", "The absorption of a small sphere of it in water has no strong, clear peak between 0.5 and 5 eV, but rises to 57 μm² per μm³ by 5 eV. The sphere's plasmon needs ε₁ near −3.5 and a small ε₂.", "From 2.30 eV to 2.66 eV, ε₁ is negative for one polarisation and positive for another. But to count as hyperbolic it has to be larger in size than ε₂ in both, and no such range is 0.05 eV wide. Within that stretch it comes nearest at 2.47 eV, where ε is 4.3 + 34i across c and −3.5 + 28i along c."]}, "run_times": {"this_property": ["r²SCAN single point with independent-particle optics (22 atoms, 294 k-points, 164 empty bands, spin-polarised): 4.8 h on 16 vCPUs (AMD EPYC)."]}}